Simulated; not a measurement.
{"material": "amorphous SiO₂/largely crystalline HfO₂ with an oxide layer of Ta, at 10.9×10¹⁴ cations/cm²", "family": "thinner and thicker dipole layers between amorphous silica and largely crystalline hafnia", "design": {"dopant": "Ta", "codopant": null, "share": 50, "cations": 12}, "added_cations_1e14_per_cm2": {"Ta": 10.88}, "method": "Learned potentials made this structure. NEP89 quenched the two films, and PET-MAD relaxed them, and then, with every mass set to 25 u, melted the middle of the stack at 5000 K, held it at 3200 K for 4.5 ps, cooled it to 1400 K in 9 ps and then to 100 K, and relaxed it. r²SCAN at 500 eV (PAW, Γ point, dipole correction) then relaxed it for up to 12 steps, towards 0.12 eV/Å. Atoms tagged 0 stayed where the potentials put them, and those tagged 2 moved as one body. The undoped stacks' and crystalline oxides' values were calculated beforehand in the DFT code, with the same PAW files. A threshold shift is the vacuum step of a blank, which is the same stack with a layer of HfO₂, less this stack's. The blank's layer has as many cations as this one. What HSE06 adds to the blank is taken from a blank with eight. No cell was tested for whether bonds still join the silica to the hafnia.", "check_against_measurements": "At this dose the method failed its check. With La, Al and Y, mean shifts from the blank were 0.37 V off, where predicting no shift gives 0.29, though the three came out in the measured order. From the stack with no layer, which wasn't the check's zero, they were 0.20 V off. The measured values were interpolated or scaled from other doses, and the other elements and quantities are unchecked at this one. Measured with Ta alone, in other stacks: about +0.1 V from a cap of unknown dose (Sato et al., VLSI Symposium 2008).", "limits": "There is no silicon channel, gate metal or fixed charge, and the layer was put at the interface by hand. The potentials have no explicit long-range electrostatics. PET-MAD's energies favour large dipoles more than r²SCAN's do, so it probably exaggerates differences between layers. The slab's free faces can set its gap. The melt's height is fixed by an assumed volume for each oxide, which the added thickness mostly repeats.", "note": "This is one small glass. Its step scatters from glass to glass by 0.6 to 1.2 V, depending on the layer, so only the mean of many is a prediction. A state's shares are as the DFT code divides it among the atoms, and another division would give other shares.", "zero_of_the_shifts": "The blank only adds HfO₂ to HfO₂, which should shift nothing, yet its vacuum step lies 0.41 ± 0.05 V from that of the stack with no layer, for an unknown cause. So the zero of these shifts is unsure by about that much, and those from the blank were mostly more negative than the measured ones. This layer's mean shift is negative from the blank and positive from the stack with no layer, so the calculation doesn't show which way it moves a threshold.", "threshold_shift_of_all_cells_V": {"mean": -0.365, "standard_error": 0.061, "cells": 128, "mean_from_the_stack_with_no_layer": 0.045}, "r2SCAN": {"vacuum_step_hafnia_less_silica_eV": -1.651, "slab_gap_eV": 3.943, "highest_filled_state_shares": {"Si": 0.0, "O": 0.95, "Hf": 0.02, "Ta": 0.03}, "lowest_empty_state_shares": {"Si": 0.01, "O": 0.35, "Hf": 0.07, "Ta": 0.58}, "threshold_shift_V": -0.932, "largest_force_left_eV_per_angstrom": 0.101, "dopants": {"Ta": {"effective_coordination_number": 5.21, "oxygen_bond_angstrom": 1.951, "share_of_its_oxygens_on_Si": 0.22, "share_of_its_oxygens_on_Hf": 0.51}}, "Si_O_Si_bridges": 41, "oxygens_on_one_Si": 14, "O_O_bonds": 0}, "structure_from_the_learned_potentials": {"cell_angstrom": [10.5, 10.5, 31.0], "elements": "Si O O O O O Si O O O O O Si Si O Si O O O Si O O O Si O Si Si Si O O Si Si O Si Si Si O O O Si Si O Si O O Si O O O O O Si O Si O O O O Si O Si O Si O O O O O O O O O O O O O O O Hf Hf O O O O O Hf Hf Hf Hf O O O O O O O Hf O Hf Hf O Hf O Hf Hf O O O O O Hf O O O O O O Hf O O O Hf O O Hf Hf O Hf O O Hf O Hf Hf O Hf O O O O O O Hf Hf O Ta O O O Ta Ta Ta O O Ta O Ta Ta O O O O O Ta Ta O O O O O O Ta O Ta O O O O O O O O O O Ta O", "tags": "110111110011111110000100100001110110001000001000001010101010001011100111111222121221212111212211212222212221112112122112121111122212212211122211111111111111111111111111111111111111111111", "positions_angstrom": [[9.478, 2.535, 11.394], [1.946, 4.753, 12.847], [5.498, 1.942, 7.61], [0.646, 9.685, 13.441], [8.324, 1.652, 12.16], [3.658, 7.843, 9.722], [2.517, 6.817, 9.238], [6.224, 5.077, 19.234], [8.62, 5.064, 6.511], [3.021, 6.167, 7.817], [3.026, 1.631, 12.109], [6.729, 5.569, 11.426], [4.891, 8.66, 10.337], [6.824, 1.414, 12.748], [2.286, 7.496, 12.52], [5.673, 6.456, 12.273], [5.563, 7.95, 11.617], [2.45, 4.68, 5.608], [6.457, 4.384, 7.84], [3.416, 8.642, 6.072], [3.221, 0.674, 7.25], [8.178, 5.813, 9.169], [1.993, 8.897, 6.868], [6.089, 3.212, 6.788], [4.132, 1.572, 16.337], [8.752, 9.887, 7.133], [2.376, 6.126, 6.302], [6.188, 8.374, 7.623], [5.011, 3.895, 5.785], [3.821, 1.767, 9.715], [2.653, 5.975, 12.044], [4.241, 1.143, 11.136], [9.232, 0.253, 5.833], [8.221, 5.403, 10.77], [9.206, 6.798, 13.348], [0.744, 7.982, 7.394], [3.233, 3.182, 7.603], [9.786, 8.64, 7.305], [1.107, 7.575, 8.926], [7.53, 5.58, 7.627], [8.826, 3.444, 6.412], [0.48, 1.343, 7.451], [0.002, 1.269, 5.891], [3.533, 9.895, 5.041], [2.28, 5.792, 10.461], [3.462, 3.5, 6.004], [7.404, 2.807, 5.94], [4.726, 8.61, 7.005], [8.807, 0.345, 8.452], [3.287, 2.171, 5.097], [2.294, 8.448, 14.974], [3.953, 1.818, 8.152], [0.188, 7.148, 13.863], [2.821, 0.724, 5.644], [4.247, 5.72, 12.201], [9.991, 2.781, 5.484], [5.691, 1.676, 11.599], [9.069, 2.975, 7.954], [1.361, 8.244, 13.667], [6.768, 6.92, 7.204], [9.789, 1.638, 8.511], [0.836, 6.633, 6.464], [8.037, 2.051, 16.555], [7.237, 9.408, 6.959], [4.325, 10.057, 10.899], [10.128, 1.834, 10.066], [8.733, 3.875, 10.896], [3.229, 7.18, 5.391], [1.272, 0.677, 5.13], [9.203, 6.212, 11.811], [3.593, 5.201, 18.613], [6.053, 8.716, 9.202], [1.587, 0.362, 20.302], [9.107, 5.369, 22.035], [9.023, 1.846, 22.308], [10.157, 5.364, 25.91], [2.1, 5.37, 25.949], [7.668, 3.622, 24.141], [2.67, 5.145, 20.45], [0.952, 0.114, 25.529], [7.009, 0.098, 20.595], [10.194, 3.614, 23.952], [2.101, 8.863, 25.949], [6.445, 8.744, 21.951], [4.901, 5.376, 25.89], [0.039, 3.478, 21.885], [3.532, 8.869, 24.414], [0.151, 7.014, 21.854], [2.648, 8.935, 20.476], [4.153, 0.023, 20.231], [4.903, 1.875, 25.892], [1.174, 8.884, 21.932], [10.194, 7.116, 23.953], [4.943, 7.121, 23.932], [7.397, 3.742, 20.867], [4.046, 3.552, 20.735], [8.785, 5.372, 24.437], [3.872, 5.521, 22.228], [8.784, 1.872, 24.436], [0.952, 7.116, 25.531], [7.67, 7.124, 24.141], [6.193, 0.124, 25.524], [4.902, 8.873, 25.888], [0.041, 0.507, 14.835], [0.953, 3.615, 25.531], [2.414, 0.116, 24.131], [4.942, 3.619, 23.936], [4.09, 7.504, 20.156], [1.581, 3.338, 20.254], [9.87, 6.82, 17.127], [6.194, 3.623, 25.524], [5.937, 9.801, 18.101], [3.804, 8.936, 22.296], [7.342, 5.374, 25.954], [6.326, 1.935, 21.95], [2.416, 3.619, 24.134], [10.157, 8.872, 25.908], [10.396, 0.107, 18.396], [4.935, 8.984, 15.127], [2.103, 1.865, 25.949], [2.256, 7.241, 17.286], [6.194, 7.123, 25.521], [6.471, 5.749, 21.773], [1.159, 5.217, 21.986], [8.126, 8.941, 20.572], [7.126, 8.308, 17.637], [6.411, 2.414, 13.96], [3.533, 1.868, 24.417], [7.344, 1.875, 25.959], [7.666, 0.125, 24.142], [5.575, 3.885, 21.912], [7.341, 8.875, 25.954], [3.532, 5.371, 24.416], [5.36, 0.062, 21.865], [2.413, 7.119, 24.129], [8.784, 8.874, 24.435], [9.411, 0.27, 20.312], [0.936, 8.91, 18.933], [3.573, 1.942, 18.838], [4.941, 0.122, 23.935], [10.161, 1.866, 25.905], [10.192, 0.112, 23.95], [5.111, 7.254, 21.802], [0.141, 0.183, 21.924], [4.954, 7.393, 17.292], [6.632, 8.703, 14.174], [3.432, 9.918, 17.517], [3.716, 3.196, 14.173], [7.089, 7.387, 19.649], [2.876, 1.827, 20.587], [5.028, 0.945, 18.037], [5.191, 5.548, 17.81], [0.266, 2.689, 12.364], [6.043, 6.857, 13.794], [7.934, 5.624, 20.253], [8.814, 1.362, 15.31], [3.575, 8.516, 16.394], [8.739, 5.314, 16.395], [5.151, 4.347, 16.339], [9.183, 8.86, 22.282], [6.668, 10.379, 13.27], [7.547, 8.854, 15.761], [8.832, 1.804, 17.974], [5.111, 2.766, 15.332], [2.046, 2.858, 13.182], [1.363, 1.972, 14.664], [1.192, 1.886, 22.255], [6.46, 1.574, 16.587], [8.663, 9.245, 18.488], [9.47, 7.1, 20.217], [8.28, 8.115, 13.32], [0.774, 7.069, 18.337], [6.307, 1.938, 19.146], [7.779, 1.884, 20.458], [7.798, 3.649, 16.264], [0.969, 5.188, 18.866], [8.746, 5.748, 14.55], [1.662, 7.027, 20.31], [7.185, 6.265, 17.011], [9.594, 2.908, 20.154], [8.807, 4.862, 18.755], [10.261, 4.117, 16.74], [3.771, 1.543, 22.269], [0.865, 1.89, 18.121], [0.023, 3.489, 18.511], [0.221, 10.135, 16.508]]}, "structure_after_r2SCAN": {"cell_angstrom": [10.5, 10.5, 31.0], "elements": "Si O O O O O Si O O O O O Si Si O Si O O O Si O O O Si O Si Si Si O O Si Si O Si Si Si O O O Si Si O Si O O Si O O O O O Si O Si O O O O Si O Si O Si O O O O O O O O O O O O O O O Hf Hf O O O O O Hf Hf Hf Hf O O O O O O O Hf O Hf Hf O Hf O Hf Hf O O O O O Hf O O O O O O Hf O O O Hf O O Hf Hf O Hf O O Hf O Hf Hf O Hf O O O O O O Hf Hf O Ta O O O Ta Ta Ta O O Ta O Ta Ta O O O O O Ta Ta O O O O O O Ta O Ta O O O O O O O O O O Ta O", "tags": "110111110011111110000100100001110110001000001000001010101010001011100111111222121221212111212211212222212221112112122112121111122212212211122211111111111111111111111111111111111111111111", "positions_angstrom": [[9.582, 2.398, 11.371], [1.974, 4.618, 12.75], [5.498, 1.942, 7.61], [0.876, 9.634, 13.072], [8.396, 1.438, 11.949], [3.688, 7.721, 9.754], [2.501, 6.771, 9.233], [6.446, 4.963, 19.036], [8.62, 5.064, 6.511], [3.021, 6.167, 7.817], [3.114, 1.487, 12.1], [6.858, 5.439, 11.368], [4.916, 8.547, 10.348], [6.898, 1.242, 12.522], [2.44, 7.34, 12.421], [5.732, 6.254, 12.185], [5.611, 7.802, 11.61], [2.45, 4.68, 5.608], [6.457, 4.384, 7.84], [3.416, 8.642, 6.072], [3.221, 0.674, 7.25], [8.243, 5.74, 9.127], [1.993, 8.897, 6.868], [6.089, 3.212, 6.788], [4.36, 1.191, 16.014], [8.752, 9.887, 7.133], [2.376, 6.126, 6.302], [6.188, 8.374, 7.623], [5.011, 3.895, 5.785], [3.783, 1.672, 9.698], [2.715, 5.813, 11.934], [4.28, 1.02, 11.072], [9.232, 0.253, 5.833], [8.344, 5.283, 10.7], [9.344, 6.722, 13.124], [0.744, 7.982, 7.394], [3.233, 3.182, 7.603], [9.786, 8.64, 7.305], [1.118, 7.575, 8.928], [7.53, 5.58, 7.627], [8.826, 3.444, 6.412], [0.48, 1.343, 7.451], [0.002, 1.269, 5.891], [3.533, 9.895, 5.041], [2.252, 5.665, 10.378], [3.462, 3.5, 6.004], [7.404, 2.807, 5.94], [4.726, 8.61, 7.005], [8.807, 0.345, 8.452], [3.287, 2.171, 5.097], [2.405, 8.444, 14.794], [3.953, 1.818, 8.152], [0.274, 7.175, 13.693], [2.821, 0.724, 5.644], [4.314, 5.513, 12.011], [9.991, 2.781, 5.484], [5.762, 1.556, 11.395], [9.069, 2.975, 7.954], [1.506, 8.195, 13.476], [6.768, 6.92, 7.204], [9.789, 1.638, 8.511], [0.836, 6.633, 6.464], [8.229, 1.922, 16.252], [7.237, 9.408, 6.959], [4.329, 9.927, 10.91], [10.273, 1.803, 10.025], [8.852, 3.76, 10.907], [3.229, 7.18, 5.391], [1.272, 0.677, 5.13], [9.406, 6.121, 11.607], [3.828, 5.07, 18.252], [6.067, 8.661, 9.211], [2.027, 0.218, 19.913], [9.512, 5.258, 21.592], [9.47, 1.722, 21.887], [10.605, 5.247, 25.474], [2.548, 5.253, 25.513], [8.116, 3.505, 23.705], [3.012, 5.004, 20.09], [1.4, -0.003, 25.094], [7.418, -0.022, 20.196], [10.642, 3.496, 23.517], [2.549, 8.746, 25.514], [6.881, 8.64, 21.579], [5.35, 5.259, 25.455], [0.423, 3.345, 21.455], [3.98, 8.752, 23.979], [0.59, 6.937, 21.424], [3.079, 8.819, 19.935], [4.61, 0.001, 19.79], [5.351, 1.758, 25.457], [1.621, 8.756, 21.474], [10.642, 6.999, 23.517], [5.391, 7.004, 23.497], [7.812, 3.61, 20.486], [4.377, 3.422, 20.372], [9.233, 5.254, 24.001], [4.289, 5.443, 21.776], [9.232, 1.755, 24.001], [1.4, 6.999, 25.096], [8.118, 7.006, 23.706], [6.641, 0.007, 25.089], [5.35, 8.756, 25.453], [0.166, 0.491, 14.382], [1.402, 3.498, 25.096], [2.862, -0.001, 23.696], [5.39, 3.502, 23.501], [4.555, 7.437, 19.671], [1.927, 3.209, 19.842], [10.072, 6.7, 16.779], [6.642, 3.506, 25.088], [6.189, 9.596, 17.799], [4.241, 8.829, 21.815], [7.79, 5.256, 25.518], [6.738, 1.823, 21.552], [2.864, 3.502, 23.699], [10.605, 8.755, 25.473], [10.65, -0.056, 17.919], [5.02, 8.882, 14.86], [2.552, 1.748, 25.513], [2.464, 7.026, 16.941], [6.642, 7.006, 25.086], [6.91, 5.617, 21.478], [1.538, 5.106, 21.598], [8.512, 8.828, 20.192], [7.387, 8.148, 17.298], [6.519, 2.259, 13.726], [3.982, 1.751, 23.982], [7.793, 1.758, 25.523], [8.114, 0.008, 23.707], [5.977, 3.769, 21.459], [7.79, 8.758, 25.519], [3.98, 5.254, 23.981], [5.781, -0.046, 21.46], [2.862, 7.002, 23.694], [9.232, 8.757, 24.0], [9.815, 0.135, 19.892], [1.179, 8.783, 18.53], [3.854, 1.869, 18.431], [5.389, 0.005, 23.5], [10.61, 1.748, 25.47], [10.64, -0.005, 23.514], [5.555, 7.143, 21.332], [0.58, 0.047, 21.48], [5.17, 7.206, 16.899], [6.666, 8.523, 13.883], [3.601, 9.626, 17.499], [3.854, 3.131, 14.052], [7.448, 7.241, 19.364], [3.238, 1.719, 20.224], [5.286, 0.755, 17.79], [5.464, 5.404, 17.538], [0.284, 2.374, 12.473], [6.09, 6.624, 13.711], [8.305, 5.489, 19.911], [8.942, 1.274, 14.962], [3.733, 8.364, 16.18], [8.96, 5.159, 16.109], [5.389, 4.054, 16.215], [9.64, 8.721, 21.849], [6.709, 10.216, 13.002], [7.651, 8.704, 15.425], [9.068, 1.654, 17.65], [5.273, 2.53, 15.142], [2.192, 2.748, 13.16], [1.589, 1.838, 14.646], [1.624, 1.773, 21.818], [6.675, 1.407, 16.333], [8.931, 9.111, 18.094], [9.901, 6.967, 19.758], [8.308, 7.944, 13.011], [0.967, 6.926, 18.013], [6.605, 1.825, 18.812], [8.149, 1.762, 20.0], [8.004, 3.512, 15.989], [1.22, 5.049, 18.518], [8.91, 5.618, 14.271], [2.081, 6.911, 19.884], [7.398, 6.096, 16.761], [9.957, 2.776, 19.736], [9.074, 4.713, 18.355], [10.515, 3.981, 16.337], [4.191, 1.407, 21.87], [1.146, 1.73, 17.708], [0.347, 3.344, 18.096], [0.319, 10.034, 16.017]]}, "run_times": ["melt and quench of 2 cells with the learned potential PET-MAD, 64 runs (186 atoms): 2,757 to 5,511 s each on 4 vCPUs (AMD EPYC, Intel Xeon).", "r²SCAN relaxation, 128 runs (186 atoms): 140 to 1,916 s each on 16 vCPUs (AMD EPYC, Intel Xeon).", "HSE06 single point, 4 runs (186 atoms): 699 to 1,373 s each on 16 vCPUs (AMD EPYC, Intel Xeon)."]}